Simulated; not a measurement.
{"formula": "Na3MnRh3S8", "space_group": "R-3m", "property": "effective masses", "method": {"name": "r²SCAN without spin–orbit coupling or phonons, as the bare bands' conductivity masses, averaged over each edge's carriers at 300 K", "program": "The DFT code and BoltzTraP2 26.3.1", "known_error": "We have no test on magnets, whose masses depend strongly on the functional."}, "notes": ["A carrier's mass is the harmonic mean over directions.", "The distance to the next band is the least at one k-point, among the states within 0.1 eV of the edge.", "The masses are averaged over magnetic domains.", "The moments are held in their order, which a real crystal may have lost at 300 K. Another order, even of nearly the same energy, can halve or double a heavy mass.", "The remaining notes are on the crystal's structure and ground state.", "r²SCAN can choose the wrong magnetic order, or give one to a crystal that really has none."], "caution": "Some of these results are doubtful; see the notes after them.", "structure": {"cell": {"a": 7.082, "c": 19.375}, "sites": [["Na", "9d", 0.5, 0, 0.5], ["Mn", "3a", 0, 0, 0], ["Rh", "9e", 0.5, 0, 0], ["S", "6c", 0, 0, 0.2702], ["S", "18h", 0.1656, 0.8344, 0.0638]], "relaxed_in": "r²SCAN", "starting_structure": "a calculated one from the Alexandria database"}, "values": {"electron_mass_mₑ": 0.84, "electron_masses_by_direction_mₑ": {"in the ab plane": 0.74, "along c": 1.2}, "electron_density_of_states_mass_mₑ": 0.97, "effective_density_of_conduction_states_at_300_K_per_cm3": 2.4e+19, "distance_to_the_next_conduction_band_of_its_spin_eV": 0.29, "hole_mass_mₑ": 2.2, "hole_masses_by_direction_mₑ": {"in the ab plane": 2.6, "along c": 1.7}, "hole_density_of_states_mass_mₑ": 4.0, "effective_density_of_valence_states_at_300_K_per_cm3": 2e+20, "distance_to_the_next_valence_band_of_its_spin_eV": 0.0}, "ground_state": {"method": "r²SCAN", "program": "dft", "energy_above_hull_meV_per_atom": 13, "magnetic_order": "antiferromagnetic"}, "notes_on_the_results": {"notes": ["The gap of these bands, 0.75 eV, is well under HSE06's, 1.34, but HSE06 can overstate the gaps of such compounds, so either may be the nearer.", "The magnetic cell is twice as large as the crystal's primitive cell. That folds the bands, so the next band can be the same one, brought from another wavevector.", "The remaining notes are on the crystal's structure and ground state.", "A non-collinear magnetic order, of which none was calculated, is likely to be lower.", "Without a U, the gap in r²SCAN of a compound with moments on an open d shell can be several times too narrow."]}, "run_times": {"this_property": ["r²SCAN single point with band energies, 6 runs (30 atoms, 100 k-points, spin-polarised): from 75 s (bands at 33 k-points) to 6.5 min (bands at 258 k-points) on 16 vCPUs (Intel Xeon), summing to 26 min.", "BoltzTraP2, band interpolation and Boltzmann transport (30 atoms, 26 bands, 524 irreducible k-points): 18 s on 4 vCPUs (Intel Xeon).", "Together these used 6.9 vCPU-hours."]}}